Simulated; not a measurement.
{"formula": "Ca3V2Cu2P4", "space_group": "P-3m1", "property": "band gap", "method": {"name": "HSE06, without phonons or spin–orbit coupling", "program": "dft", "known_error": "In our tests HSE06 closed several narrow gaps, of up to 0.3 eV, and an optical one of 0.75 eV. A zero can also be false where the real crystal has a lower symmetry."}, "notes": ["The run keeps the crystal's symmetry, so it could miss a gap that needs orbitals or charges to order."], "caution": "The crystal's structure or ground state is in some doubt; see the notes after the results.", "structure": {"cell": {"a": 3.944, "c": 15.04}, "sites": [["Ca", "1a", 0, 0, 0], ["Ca", "2c", 0, 0, 0.2679], ["V", "2d", "1/3", "2/3", 0.4477], ["Cu", "2d", "1/3", "2/3", 0.8653], ["P", "2d", "1/3", "2/3", 0.1328], ["P", "2d", "1/3", "2/3", 0.6096]], "relaxed_in": "r²SCAN", "starting_structure": "a calculated one from the Open Quantum Materials Database"}, "values": {"band_gap_eV": 0.0}, "ground_state": {"method": "r²SCAN", "program": "dft", "energy_above_hull_meV_per_atom": 54, "band_gap_eV": 0.0, "magnetic_order": "antiferromagnetic"}, "notes_on_the_results": {"notes": ["The remaining notes are on the crystal's structure and ground state.", "Only some starts reach its moments, and DFT often gives such a metal moments that the real one lacks, so this one's may not be real."]}, "run_times": {"this_property": ["HSE06 single point with band energies (22 atoms, 49 k-points, bands at 7 k-points, spin-polarised): 56 s on 32 vCPUs (AMD EPYC).", "HSE06 single point (22 atoms, 49 k-points, spin-polarised): 59 s on 16 vCPUs (AMD EPYC).", "Together these used 46 vCPU-minutes."]}}